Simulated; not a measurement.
{"formula": "Ta3Fe8Al", "space_group": "P3m1", "property": "magnetocrystalline anisotropy and orbital moments", "method": {"name": "r²SCAN with spin–orbit coupling, in the projected form, by second variation, summed by tetrahedra, without the spins' canting", "program": "dft", "known_error": "On 20 ferromagnetic metals in our tests, given their measured structures and orders, it had the measured easy direction for 16 and the anisotropy constant within a factor of two for 10, but another order can reverse its sign. r²SCAN has no unique form for spins that can tilt. On 60 random magnets with small cells, in the DFT code but with smearing, older PAW data and coarser k-meshes, the spin–orbit part in its multicollinear form, which we trust less, differed from the projected form's by a median of 21%, and had the other sign for 6."}, "notes": ["The anisotropy field is 2K/M, the magnetic hardness is √(K/μ₀M²), and the bound on the energy product is for a coercivity as large as that field.", "With so heavy an element, second variation can be a third off a self-consistent result.", "The anisotropy is for 0 K, and includes the dipolar energy. We haven't tested the orbital moments against measurements.", "An element's sites are numbered as they come in the structure.", "The remaining notes are on the crystal's structure and ground state.", "r²SCAN puts the magnetic metals Cr, Fe and Co too low in energy beside many of their compounds, so one that has been made can seem unstable, most of all where that element is among its competing phases.", "r²SCAN can give a metal moments that are too large, or that the real one lacks, and can choose the wrong order."], "structure": {"cell": {"a": 4.827, "c": 7.845}, "sites": [["Ta", "1a", 0, 0, 0], ["Ta", "1a", 0, 0, 0.3819], ["Ta", "1b", "1/3", "2/3", 0.5089], ["Fe", "1c", "2/3", "1/3", 0.441], ["Fe", "1c", "2/3", "1/3", 0.9419], ["Fe", "3d", 0.4968, 0.5032, 0.1919], ["Fe", "3d", 0.8351, 0.1649, 0.6928], ["Al", "1b", "1/3", "2/3", 0.8835]], "relaxed_in": "r²SCAN", "starting_structure": "a calculated one from the Materials Project"}, "values": {"anisotropy_constant_MJ_per_m3": 1.41, "anisotropy_energy_meV_per_magnetic_atom": 0.17, "easy_axis": "c", "direction_is_clear_of_the_k_point_error": true, "anisotropy_field_T": 3.1, "magnetic_hardness_parameter": 1.15, "bound_on_the_energy_product_kJ_per_m3": 267, "spin_magnetisation_T": 1.16, "orbital_moments_μB": {"spins along c": {"Ta1": -0.029, "Ta2": -0.003, "Ta3": -0.032, "Fe1": 0.082, "Fe2": 0.064, "Fe3": 0.053, "Fe4": 0.049, "Al": -0.004}, "spins along a": {"Ta1": -0.03, "Ta2": -0.011, "Ta3": -0.019, "Fe1": 0.05, "Fe2": 0.054, "Fe3": 0.064, "Fe4": 0.06, "Al": -0.007}}}, "ground_state": {"method": "r²SCAN", "program": "dft", "energy_above_hull_meV_per_atom": 34, "magnetic_order": "ferrimagnetic"}, "notes_on_the_results": {"notes": ["Spin–orbit coupling is added to the collinear state by second variation. In r²SCAN the spin moments within atomic spheres are Ta1 −0.61, Ta2 −0.40, Ta3 −0.51, Fe1 2.47, Fe2 2.43, Fe3 2.33, Fe4 2.36, Al −0.10 μB. The magnetic atoms are taken to be those of Fe1, Fe2, Fe3 and Fe4.", "The easy axis is c. Spins at right angles to it, along a, cost 0.175 meV per magnetic atom more, so K = 1.41 MJ/m³, to within about 0.27 from the k-points and how they are summed.", "In meV per magnetic atom, the energy along a less that along c is made of +0.106 from spin–orbit coupling in second variation with smearing, +0.066 from removing the smearing and +0.002 from the dipolar fields between the atoms (without a sample's shape). Half the change in each element's spin–orbit energy is Ta +0.073, Fe +0.010, Al +0.000. That splits what two elements cause together equally between them, and would add up to the first part if second order were exact. The shares leave out what removing the smearing adds, so they are at best a rough guide to which element causes the anisotropy.", "Orbital moments are means over a site's atoms, projected on orthogonalised (Löwdin) atomic orbitals, in second variation, and positive where parallel to the atom's spin.", "The dipolar part is summed over the spin density of the run without spin–orbit coupling. It leaves out each atom's field on itself, taking an atom to be all the points that lie nearest to it.", "In its projected form, r²SCAN sees the spin density only along the direction that is being tested, so a tilt of the spins away from that direction has no exchange field. Symmetry lets the spins cant when they lie along some of these directions. The projected form leaves out the energy of that canting, which can exceed the whole anisotropy, and reverse its sign.", "The finest k-mesh has 7,776 points. The directions' energies are summed on it by tetrahedra, which have no smearing but converge more slowly with the k-mesh. The density, the spin and orbital moments and the elements' shares have a Gaussian smearing of 0.1 eV. The PAW data and the cutoff, of 561 eV, are the defaults of the DFT code."]}, "run_times": {"this_property": ["r²SCAN single point (12 atoms, 288 k-points, spin-polarised): 2.2 min on 8 vCPUs (Intel Xeon).", "NumPy and SciPy, dipolar sum over the spin density: 8 s on 8 vCPUs (Intel Xeon).", "r²SCAN single point with force-theorem magnetic anisotropy, continued from the converged state, 2 runs (12 atoms, 288 k-points, spin-polarised): 6.3 min (2,304-point k-mesh for the non-self-consistent bands) and 14 min (7,776-point k-mesh for the non-self-consistent bands) on 8 vCPUs (Intel Xeon).", "Together these used 3.0 vCPU-hours."]}}